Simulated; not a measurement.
{"formula": "Ba3SnO", "space_group": "Pm-3m", "property": "plasma frequency and Fermi velocity", "method": {"name": "r²SCAN+rVV10", "program": "The DFT code and BoltzTraP2 26.3.1", "known_error": "In our tests on 28 metals, its plasma frequencies missed the measured ones by 13% in the median and were mostly too high, most of all in the magnets Fe and FeSn, at 1.7 and 2.6 times the measured."}, "caution": "Some of these results are doubtful; see the notes after them.", "structure": {"cell": {"a": 5.436}, "sites": [["Ba", "3c", 0, 0.5, 0.5], ["Sn", "1a", 0, 0, 0], ["O", "1b", 0.5, 0.5, 0.5]], "relaxed_in": "r²SCAN+rVV10", "starting_structure": "a measured one from the Crystallography Open Database"}, "values": {"plasma_frequency_eV": null, "rms_fermi_velocity_1e5_m_per_s": null, "resistivity_times_mean_free_path_1e-16_ohm_m2": null}, "ground_state": {"method": "r²SCAN+rVV10", "program": "dft", "energy_above_hull_meV_per_atom": 0, "magnetic_order": "none"}, "notes_on_the_results": {"notes": ["BoltzTraP2 interpolated the bands from 819 irreducible k-points. The sums over the Fermi surface are at 300 K, without spin–orbit coupling. The plasma frequency is Drude's, unscreened. All electrons are taken to have one mean free path λ, which isn't calculated. Correlations that make electrons heavier are left out. The figures below failed a check, so they are only a guide, and aren't given as values.", "The plasma frequency is 0.49 eV in all directions. The root-mean-square velocity is 3.95 × 10⁵ m/s.", "The resistivity times λ is 878 × 10⁻¹⁶ Ω m² in all directions.", "These figures aren't settled: between the two densest k-meshes that were used, the plasma frequency differs by 7%.", "The remaining notes are on the crystal's structure and ground state.", "The ground state's bands, in r²SCAN+rVV10, touch or overlap only slightly, and that functional can close a real gap."]}, "run_times": {"this_property": ["r²SCAN+rVV10 single point with band energies, 3 runs (5 atoms, 7×7×7 k-mesh): from 6 s (bands at 60 k-points) to 14 s (bands at 140 k-points) on 4 vCPUs (AMD EPYC), summing to 30 s.", "r²SCAN+rVV10 single point with band energies, 6 runs (5 atoms, 7×7×7 k-mesh): from 5 s (bands at 320 k-points) to 25 s (bands at 819 k-points) on 16 vCPUs (AMD EPYC), summing to 72 s.", "BoltzTraP2, band interpolation and Boltzmann transport, 5 runs (5 atoms, 8 bands): from 3 s (28 irreducible k-points) to 15 s (819 irreducible k-points) on 4 vCPUs (AMD EPYC), summing to 29 s.", "Together these used 23 vCPU-minutes."]}}